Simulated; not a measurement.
{"formula": "K2ZnCl4", "space_group": "Pnma", "property": "phonon spectrum", "method": {"name": "harmonic phonons by finite displacements in r²SCAN+rVV10", "program": "Our DFT code for the forces and phonopy 4.13 for the interpolation, with our own scripts for the force constants and sums", "known_error": "In our tests of r²SCAN, 11 of 136 crystals with a measured structure had an imaginary mode, and in 7 crystals whose lowest mode was at 20i to 73i cm⁻¹, VASP's lay within 9 cm⁻¹ of it."}, "notes": ["The force constants are from frozen waves at 8 distinct wavevectors, on a superlattice that is at least 14 Å across.", "The LO–TO splitting is from Born charges and ε∞ found by perturbation theory in our DFT code with r²SCAN.", "The optical frequencies at Γ are without the shift of the longitudinal modes.", "The zone's boundary is listed only where a wave doubles the cell.", "The dispersion's lines are in the reciprocal axes of the conventional cell, and run from Γ up to the wave that doubles the primitive cell. A point with * is interpolated, which is least sure for the lowest branches, and can make a real mode imaginary. At ζ = 0 the longitudinal modes have their shift for that direction. A mode with * that lies below the lowest calculated one may be the interpolation's own error.", "A negative frequency is an imaginary one.", "Wavevectors q are in the reciprocal axes of the conventional cell.", "The remaining notes are on the crystal's structure and ground state.", "A real form can lie above another if it is made at high pressure or temperature. DFT can also misrank two forms, as r²SCAN puts rutile above anatase, and hcp Co above bcc.", "The gap of a halide in r²SCAN+rVV10 is typically 25 to 35% too narrow, by our tests."], "caution": "Some of these results are doubtful; see the notes after them.", "values": {"has_imaginary_modes": true, "most_imaginary_frequency_cm-1": -35, "most_imaginary_at": "Γ", "highest_frequency_cm-1": 342, "optical_frequencies_at_gamma_cm-1": [-35, -32, -9, 6, 19, 25, 28, 32, 37, 43, 50, 55, 56, 57, 58, 61, 63, 64, 65, 67, 68, 74, 75, 76, 79, 79, 80, 80, 82, 86, 87, 88, 89, 93, 104, 104, 106, 108, 110, 112, 112, 115, 116, 120, 120, 123, 125, 126, 128, 129, 129, 131, 133, 134, 136, 137, 140, 142, 149, 150, 157, 158, 162, 163, 165, 281, 288, 288, 292, 292, 292, 293, 298, 304, 304, 308, 312, 322, 324, 325, 327], "highest_longitudinal_frequency_at_gamma_cm-1": 342, "frequencies_at_zone_boundary_cm-1": {"q = (1/2, 0, 0)": [-33, -33, 14, 14, 21, 21, 32, 32, 38, 38, 41, 41, 50, 50, 51, 51, 66, 66, 66, 66, 66, 66, 72, 72, 73, 73, 75, 75, 81, 81, 84, 84, 86, 86, 89, 89, 103, 103, 105, 105, 111, 111, 111, 111, 113, 113, 116, 116, 121, 121, 124, 124, 125, 125, 127, 127, 130, 130, 135, 135, 147, 147, 155, 155, 165, 165, 179, 179, 283, 283, 292, 292, 292, 292, 296, 296, 305, 305, 309, 309, 326, 326, 336, 336], "q = (0, 0, 1/2)": [-29, -29, -25, -25, 20, 20, 21, 21, 38, 38, 39, 39, 46, 46, 52, 52, 53, 53, 58, 58, 66, 66, 68, 68, 73, 73, 74, 74, 80, 80, 83, 83, 88, 88, 89, 89, 100, 100, 105, 105, 109, 109, 113, 113, 113, 113, 121, 121, 126, 126, 130, 130, 131, 131, 132, 132, 136, 136, 140, 140, 152, 152, 155, 155, 162, 162, 165, 165, 284, 284, 292, 292, 293, 293, 300, 300, 304, 304, 314, 314, 323, 323, 327, 327], "q = (1/2, 0, 1/2)": [-27, -27, 18, 18, 23, 23, 27, 27, 37, 37, 43, 43, 45, 45, 52, 52, 65, 65, 66, 66, 66, 66, 73, 73, 76, 76, 76, 76, 80, 80, 86, 86, 88, 88, 88, 88, 98, 98, 105, 105, 106, 106, 111, 111, 116, 116, 116, 116, 120, 120, 124, 124, 125, 125, 127, 127, 135, 135, 141, 141, 142, 142, 152, 152, 168, 168, 176, 176, 284, 284, 292, 292, 292, 292, 296, 296, 305, 305, 309, 309, 327, 327, 333, 333], "q = (0, 1/2, 1/2)": [-4, -4, 18, 18, 30, 30, 36, 36, 39, 39, 47, 47, 55, 55, 56, 56, 63, 63, 67, 67, 71, 71, 72, 72, 74, 74, 81, 81, 81, 81, 85, 85, 91, 91, 95, 95, 100, 100, 102, 102, 109, 109, 112, 112, 116, 116, 123, 123, 123, 123, 126, 126, 132, 132, 135, 135, 141, 141, 141, 141, 146, 146, 149, 149, 155, 155, 158, 158, 283, 283, 285, 285, 300, 300, 300, 300, 309, 309, 318, 318, 319, 319, 322, 322], "q = (0, 1/2, 0)": [12, 12, 24, 24, 35, 35, 40, 40, 45, 45, 45, 45, 49, 49, 49, 49, 57, 57, 68, 68, 74, 74, 76, 76, 76, 76, 80, 80, 86, 86, 87, 87, 87, 87, 94, 94, 98, 98, 101, 101, 109, 109, 110, 110, 118, 118, 119, 119, 127, 127, 128, 128, 131, 131, 136, 136, 141, 141, 143, 143, 145, 145, 146, 146, 154, 154, 159, 159, 283, 283, 285, 285, 300, 300, 300, 300, 309, 309, 317, 317, 320, 320, 322, 322], "q = (1/2, 1/2, 1/2)": [13, 13, 13, 13, 38, 38, 38, 38, 51, 51, 51, 51, 56, 56, 56, 56, 67, 67, 67, 67, 72, 72, 72, 72, 76, 76, 76, 76, 86, 86, 86, 86, 96, 96, 96, 96, 102, 102, 102, 102, 109, 109, 109, 109, 118, 118, 118, 118, 123, 123, 123, 123, 129, 129, 129, 129, 137, 137, 137, 137, 146, 146, 146, 146, 161, 161, 161, 161, 284, 284, 284, 284, 301, 301, 301, 301, 312, 312, 312, 312, 323, 323, 323, 323], "q = (1/2, 1/2, 0)": [29, 29, 29, 29, 36, 36, 36, 36, 45, 45, 45, 45, 56, 56, 56, 56, 67, 67, 67, 67, 74, 74, 74, 74, 75, 75, 75, 75, 86, 86, 86, 86, 97, 97, 97, 97, 102, 102, 102, 102, 109, 109, 109, 109, 117, 117, 117, 117, 124, 124, 124, 124, 126, 126, 126, 126, 139, 139, 139, 139, 146, 146, 146, 146, 161, 161, 161, 161, 284, 284, 284, 284, 301, 301, 301, 301, 312, 312, 312, 312, 323, 323, 323, 323]}, "dispersion_cm-1": {"(ζ, 0, 0)": {"ζ = 0": [-35, -32, -9, 0, 0, 0, 6, 19, 25, 28, 32, 37, 43, 51, 55, 56, 57, 58, 61, 63, 64, 65, 67, 68, 74, 75, 76, 79, 79, 80, 80, 82, 86, 87, 88, 89, 93, 104, 104, 106, 108, 110, 112, 113, 115, 116, 120, 120, 123, 125, 126, 128, 129, 129, 131, 133, 134, 137, 140, 142, 143, 150, 156, 157, 158, 162, 165, 187, 281, 287, 288, 292, 292, 293, 293, 298, 304, 304, 308, 316, 324, 325, 327, 342], "ζ = 5/24*": [-36, -24, -23, 11, 13, 17, 19, 28, 31, 33, 40, 42, 43, 50, 54, 56, 57, 57, 58, 64, 65, 66, 67, 70, 73, 74, 76, 78, 79, 81, 82, 84, 86, 86, 88, 89, 96, 104, 106, 107, 107, 109, 111, 114, 115, 115, 119, 121, 123, 123, 124, 124, 128, 129, 130, 130, 133, 136, 138, 139, 146, 149, 152, 157, 160, 163, 171, 185, 281, 285, 291, 292, 292, 292, 293, 298, 304, 305, 308, 313, 325, 326, 329, 341], "ζ = 1/4*": [-36, -25, -21, 13, 16, 18, 20, 29, 33, 37, 40, 44, 46, 49, 54, 56, 56, 57, 59, 64, 65, 66, 68, 70, 72, 74, 78, 78, 80, 81, 82, 85, 86, 86, 88, 89, 97, 105, 106, 107, 107, 109, 111, 114, 115, 115, 119, 121, 122, 122, 123, 125, 128, 129, 129, 130, 132, 135, 137, 138, 147, 149, 151, 157, 161, 163, 172, 184, 281, 285, 292, 292, 292, 292, 293, 298, 305, 305, 309, 312, 325, 326, 330, 340], "ζ = 1/2": [-33, -33, 14, 14, 21, 21, 32, 32, 38, 38, 41, 41, 50, 50, 51, 51, 66, 66, 66, 66, 66, 66, 72, 72, 73, 73, 75, 75, 81, 81, 84, 84, 86, 86, 89, 89, 103, 103, 105, 105, 111, 111, 111, 111, 113, 113, 116, 116, 121, 121, 124, 124, 125, 125, 127, 127, 130, 130, 135, 135, 147, 147, 155, 155, 165, 165, 179, 179, 283, 283, 292, 292, 292, 292, 296, 296, 305, 305, 309, 309, 326, 326, 336, 336]}, "(0, ζ, 0)": {"ζ = 0": [-35, -32, -9, 0, 0, 0, 19, 23, 25, 32, 37, 43, 50, 51, 55, 56, 57, 58, 61, 63, 64, 67, 68, 69, 74, 75, 76, 79, 79, 80, 80, 82, 86, 87, 89, 93, 97, 104, 106, 108, 110, 112, 112, 115, 116, 118, 120, 120, 125, 126, 128, 129, 129, 131, 133, 134, 136, 137, 138, 140, 142, 149, 150, 157, 158, 162, 163, 165, 281, 287, 288, 292, 292, 293, 298, 304, 304, 308, 312, 316, 322, 324, 325, 327], "ζ = 1/4*": [-23, -19, 1, 18, 26, 27, 32, 33, 38, 39, 43, 45, 47, 55, 56, 56, 59, 62, 62, 64, 67, 69, 70, 72, 74, 74, 76, 78, 79, 80, 84, 86, 87, 87, 90, 92, 97, 101, 103, 108, 108, 111, 112, 114, 115, 117, 118, 121, 126, 127, 128, 128, 129, 132, 134, 137, 137, 138, 141, 142, 143, 148, 148, 155, 156, 158, 159, 163, 281, 286, 286, 288, 297, 297, 299, 302, 306, 307, 314, 317, 322, 323, 323, 324], "ζ = 1/2": [12, 12, 24, 24, 35, 35, 40, 40, 45, 45, 45, 45, 49, 49, 49, 49, 57, 57, 68, 68, 74, 74, 76, 76, 76, 76, 80, 80, 86, 86, 87, 87, 87, 87, 94, 94, 98, 98, 101, 101, 109, 109, 110, 110, 118, 118, 119, 119, 127, 127, 128, 128, 131, 131, 136, 136, 141, 141, 143, 143, 145, 145, 146, 146, 154, 154, 159, 159, 283, 283, 285, 285, 300, 300, 300, 300, 309, 309, 317, 317, 320, 320, 322, 322]}, "(0, 0, ζ)": {"ζ = 0": [-35, -32, -9, 0, 0, 0, 6, 19, 25, 28, 32, 37, 43, 50, 55, 56, 57, 58, 61, 63, 64, 65, 68, 72, 74, 75, 76, 79, 79, 80, 80, 82, 86, 87, 88, 91, 93, 104, 104, 106, 108, 110, 112, 112, 115, 116, 120, 123, 125, 126, 128, 128, 129, 131, 133, 134, 136, 137, 140, 140, 149, 150, 157, 158, 160, 162, 163, 166, 281, 287, 292, 292, 293, 293, 298, 301, 304, 304, 312, 315, 322, 324, 327, 327], "ζ = 1/4*": [-34, -31, -20, -16, 11, 15, 21, 23, 26, 29, 35, 39, 46, 48, 53, 54, 54, 58, 58, 61, 65, 66, 68, 70, 71, 74, 75, 75, 79, 81, 82, 83, 85, 88, 89, 91, 95, 104, 104, 105, 109, 111, 111, 112, 114, 116, 120, 122, 126, 126, 129, 129, 129, 131, 133, 133, 136, 138, 138, 141, 150, 151, 156, 156, 161, 162, 163, 166, 282, 286, 292, 292, 293, 293, 299, 301, 304, 304, 313, 314, 322, 324, 327, 327], "ζ = 1/2": [-29, -29, -25, -25, 20, 20, 21, 21, 38, 38, 39, 39, 46, 46, 52, 52, 53, 53, 58, 58, 66, 66, 68, 68, 73, 73, 74, 74, 80, 80, 83, 83, 88, 88, 89, 89, 100, 100, 105, 105, 109, 109, 113, 113, 113, 113, 121, 121, 126, 126, 130, 130, 131, 131, 132, 132, 136, 136, 140, 140, 152, 152, 155, 155, 162, 162, 165, 165, 284, 284, 292, 292, 293, 293, 300, 300, 304, 304, 314, 314, 323, 323, 327, 327]}}, "density_of_states": {"bin_width_cm-1": 20, "percent_of_modes": [2, 7, 10, 14, 10, 12, 14, 8, 3, 0, 0, 0, 0, 0, 8, 7, 4], "percent_imaginary": 2.4}, "mean_frequency_cm-1": null, "zero_point_energy_meV_per_atom": null, "vibrational_entropy_J_per_K_mol_atoms": null, "isochoric_heat_capacity_J_per_K_mol_atoms": null}, "structure": {"cell": {"a": 8.831, "b": 7.013, "c": 12.403}, "sites": [["K", "4c", 0.0192, 0.25, 0.1785], ["K", "4c", 0.3845, 0.25, 0.9303], ["Zn", "4c", 0.2838, 0.25, 0.5747], ["Cl", "4c", 0.0362, 0.25, 0.9204], ["Cl", "4c", 0.1861, 0.25, 0.4052], ["Cl", "8d", 0.1775, 0.5062, 0.6538]], "relaxed_in": "r²SCAN+rVV10", "starting_structure": "a calculated one from the Materials Project"}, "ground_state": {"method": "r²SCAN+rVV10", "program": "our DFT code", "energy_above_hull_meV_per_atom": 8, "magnetic_order": "none"}, "notes_on_the_results": {"notes": ["There are imaginary modes at 5 of the 8 wavevectors that were calculated. The lowest calculated mode is 35i cm⁻¹ at Γ. It has 79% of its kinetic energy on Cl and 19% on K, and moves the atoms mostly along b. Cl moves furthest. So the crystal would distort at 0 K, unless zero-point motion prevents it. Heat can make such a structure stable, which harmonic phonons can't show.", "The sums over the modes don't count as values, since they need every mode to be real. With every imaginary mode, which is 2.4% of all, taken as a real one of the same size, the sums over the zone give a mean frequency of 132 cm⁻¹, a zero-point energy of 24.6 meV per atom, and at 298 K an entropy of 43.0 and a heat capacity of 23.8 J/(K·mol of atoms). The lowest gap in the spectrum runs from 187 to 281 cm⁻¹.", "The remaining notes are on the crystal's structure and ground state.", "The crystal lies 8 meV per atom above another structure of this formula, in space group Pna2_1."]}, "run_times": {"this_property": ["Our DFT code, r²SCAN+rVV10 single point (28 atoms, 16 k-points): 34 s on 4 vCPUs (Intel Xeon).", "Our DFT code, r²SCAN+rVV10 single point, 109 runs: from 10 s (28 atoms, 16 k-points) to 51 s (56 atoms, 8 k-points) on 16 vCPUs, summing to 38 min.", "Our DFT code, r²SCAN DFPT permittivity and Born charges with their ground state (28 atoms, 18 k-points, further k-points of its own for the field's response): 34 s on 16 vCPUs (AMD EPYC).", "phonopy, phonon spectrum and thermal properties from given force constants (28 atoms): 5 s on 4 vCPUs (AMD EPYC).", "phonopy, phonon density of states from given force constants (28 atoms): 2 s on 4 vCPUs (Intel Xeon).", "phonopy, phonon dispersion from given force constants (28 atoms): 2 s on 4 vCPUs (Intel Xeon).", "Together these used 10 vCPU-hours."]}}